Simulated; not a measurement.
{"formula": "LaCeBe26", "space_group": "F432", "property": "magnetic ground state among collinear orders", "method": {"name": "r²SCAN", "program": "dft", "known_error": "On compounds of Ce, Yb and the actinides in our tests, it told rightly whether a magnet has a net moment or is an antiferromagnet in 29 of 41, and gave moments to 30 of 43 that have no magnetic order. Its competing phases and elements may have used any of our builds. Put on one zero, their energies agreed within 0.13 meV per atom in nine of ten, but about one magnetic run in fifty ended in another state."}, "notes": ["The moments are spins alone, and a site's is that within a sphere whose radius is about 0.4 of its atom's shortest bond.", "r²SCAN leaves the 4f electron of trivalent Ce at the Fermi level, which can make an insulator a metal. A partly filled 4f shell has several states in r²SCAN, and a calculation can end in one that is up to 0.1 eV per atom above the lowest.", "r²SCAN can give a metal moments that are too large, or that the real one lacks, and can choose the wrong order.", "The moment on Ce is the spin alone, without the orbital moment, which opposes the spin and is usually larger."], "caution": "Some of these results are doubtful; see the notes after them.", "structure": {"cell": {"a": 10.357}, "sites": [["La", "4a", 0, 0, 0], ["Ce", "4b", 0.5, 0.5, 0.5], ["Be", "8c", 0.25, 0.25, 0.25], ["Be", "96j", 0.0747, 0.1377, 0.7488]], "relaxed_in": "r²SCAN", "starting_structure": "a calculated one from the Materials Project"}, "values": {"magnetic_order": "antiferromagnetic", "kind_of_order_is_decided_in_this_method": false, "net_moment_μB_per_formula_unit": 0.0, "site_moments_μB": {"Ce": [0.71, -0.71]}, "list_of_orders": [{"order": "the ground state's order (spins opposed in 2/3 of the Ce–Ce pairs at 7.32 Å)", "energy_meV_per_magnetic_atom": -19.0}, {"order": "spins opposed in half of the Ce–Ce pairs at 7.32 Å (0.4 μB on Ce)", "energy_meV_per_magnetic_atom": -3.9}, {"order": "parallel spins (0.5 μB on Ce)", "energy_meV_per_magnetic_atom": 0}, {"order": "no moments", "energy_meV_per_magnetic_atom": 18.1}]}, "ground_state": {"method": "r²SCAN", "program": "dft", "energy_above_hull_meV_per_atom": 0}, "notes_on_the_results": {"notes": ["By their coarse meshes of k-points, the list's energies can be several meV off.", "The magnetic order is undecided, since the states that were compared may fill their orbitals differently. The values are for the one that ends lowest. Spins are opposed in 2/3 of the Ce–Ce pairs at 7.32 Å and in none at 10.36 Å. The spins form alternating (100) layers, 5.2 Å apart.", "This is the lowest state found from four collinear starts. The list's distances and energies, per Ce, are from rougher runs with fewer k-points, on the structure relaxed from parallel spins. With the two compared states relaxed and with the full k-points, this state lies 54 meV per Ce below parallel spins.", "In our runs on such 4f spins, the parallel order and the best opposed one mostly lie within a few meV, so a difference this large probably comes from another filling of the 4f orbitals. So the order is in doubt."]}}